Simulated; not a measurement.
{"formula": "Mn2Cu4InSn", "space_group": "R-3m", "property": "plasma frequency and Fermi velocity", "method": {"name": "r²SCAN", "program": "The DFT code and BoltzTraP2 26.3.1", "known_error": "In our tests on 28 metals, its plasma frequencies missed the measured ones by 13% in the median and were mostly too high, most of all in the magnets Fe and FeSn, at 1.7 and 2.6 times the measured."}, "notes": ["BoltzTraP2 interpolated the bands from 169 irreducible k-points. The sums over the Fermi surface are at 300 K, without spin–orbit coupling. The plasma frequency is Drude's, unscreened. All electrons are taken to have one mean free path λ, which isn't calculated. Correlations that make electrons heavier are left out.", "These are the figures of the magnetic order that is given, and can change much with that order.", "The remaining notes are on the crystal's structure and ground state.", "r²SCAN can give a metal moments that are too large, or that the real one lacks, and can choose the wrong order."], "values": {"plasma_frequency_eV": 6.42, "rms_fermi_velocity_1e5_m_per_s": 9.53, "resistivity_times_mean_free_path_1e-16_ohm_m2": 12.3, "lowest_plasma_frequency_eV": 6.33, "highest_plasma_frequency_eV": 6.46, "resistivity_times_mean_free_path_along_best_axis_1e-16_ohm_m2": 12.1, "resistivity_times_mean_free_path_along_worst_axis_1e-16_ohm_m2": 12.8, "spin_polarisation_of_current_percent": 55}, "structure": {"cell": {"a": 4.37, "c": 21.43}, "sites": [["Mn", "6c", 0, 0, 0.2509], ["Cu", "6c", 0, 0, 0.1248], ["Cu", "6c", 0, 0, 0.3749], ["In", "3a", 0, 0, 0], ["Sn", "3b", 0, 0, 0.5]], "relaxed_in": "r²SCAN", "starting_structure": "a calculated one from the Alexandria database"}, "ground_state": {"method": "r²SCAN", "program": "dft", "energy_above_hull_meV_per_atom": 43, "magnetic_order": "ferromagnetic"}, "notes_on_the_results": {"notes": ["The plasma frequency is 6.46 eV in the ab plane and 6.33 along c, with a root mean square of 6.42.", "The resistivity times λ is 12.1 × 10⁻¹⁶ Ω m² in the ab plane and 12.8 along c, with a harmonic mean of 12.3.", "The mean plasma frequency is 5.65 eV for the majority spin and 3.04 eV for the minority spin, which add in squares. In these sums the two spins have 0.12 and 0.14 states per eV and atom, with root-mean-square velocities of 12.4 and 6.15 × 10⁵ m/s. With one relaxation time, the current's spin polarisation is 55%, in favour of the majority spin."]}, "run_times": {"this_property": ["r²SCAN single point with band energies, 3 runs (8 atoms, 864 k-points, spin-polarised): from 15 s (bands at 88 k-points) to 27 s (bands at 320 k-points) on 16 vCPUs (AMD EPYC), summing to 59 s.", "BoltzTraP2, band interpolation and Boltzmann transport, 2 runs (8 atoms, 10 bands): 15 s (88 irreducible k-points) and 16 s (169 irreducible k-points) on 4 vCPUs (AMD EPYC).", "Together these used 18 vCPU-minutes."]}}